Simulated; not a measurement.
{"property": "capture of carriers at a defect's level", "host": "diamond", "formula": "C", "space_group": "Fd-3m", "defect": "O on a site of C", "symbol": "O_C", "level": "(+1/0)", "series": ["Capture at the levels of O_C in diamond", "Capture at the (+1/0) level of O_C in diamond, alone and with a neighbouring defect", "Capture at the (+1/0) level of defects on a site of C in diamond", "Capture at the (+1/0) level of O on a group-IV site, in several hosts"], "method": "Every value is calculated by DFT, and not measured, in our plane-wave PAW DFT code. Each is under its method's name: the screened hybrid HSE06; DD-r²SCAN, which is r²SCAN with a share of 1/ε∞ = 0.173 of unscreened exact exchange; the middle-range hybrid HISS; or plain r²SCAN, whose gap is too narrow. The cell has 216 sites, on r²SCAN's lattice, with a shifted 2×2×2 k-mesh and smooth cutoffs centred on 510 eV (HSE06 and HISS) and 540 eV (DD-r²SCAN and r²SCAN). Each charge's start came from a search of many sites, shapes and spins in r²SCAN and HSE06, on an earlier build. HSE06 relaxed those starts. To find two states that a downhill path joins, one charge's structure is then given the other charge and relaxed. Each method relaxed both states at those spins, and followed each along the line through the minima, with closed shells kept unpolarised. Lower electronic states were searched for at both minima's structures, and not at the other points. The points take a looser SCF tolerance than the default, which moved a test's energy by under 0.2 meV. Where the carrier leaves its orbital on the defect, the difference of the two curves is extended as a straight line. Levels have Kumagai and Oba's correction (Phys. Rev. B 89, 195205), and count from that method's own band edges. Cross-sections follow Alkauskas, Yan and Van de Walle (Phys. Rev. B 90, 075202), on each method's anharmonic curves. All take HSE06's electron–phonon coupling with the bands within 26 meV of the edge, uncorrected for the cell's charge, and a point charge's Sommerfeld factor at HSE06's harmonic mean mass. That analysis is by our own code. There is no spin–orbit coupling, dispersion term, vibrational entropy or narrowing of the gap by vibrations.", "lab_check": {"result": "This kind missed most of the marks that were set before it was compared with measurements. Only its levels passed. The figures are HSE06's, mostly for Si, Ge and GaN, and no gate oxide or silicon nitride was checked.", "levels": "Passed in HSE06 and DD-r²SCAN, and missed in the other two. 55 of 57 were found, and missed by 0.13 eV on average (10% of the gap), and by up to 0.67. DD-r²SCAN's missed by 0.13, HISS's by 0.18 and r²SCAN's by 0.28. Differences within a host missed by 0.14 eV, which is 90% of their mean size, though those over 0.2 eV had the right sign in 93% of pairs. The only three in oxides (Ga₂O₃ and ZnO) were all about 0.4 eV too shallow (34 to 71% of their depth). HSE06's gaps of GaN and AlN are 8% too narrow, and the other hybrids' 5 to 16% too wide. Oxides' gaps may be further off.", "relaxation_energies": "Missed. 20 were too large by 0.17 eV on average (53% of the measured mean), as an offset and not a factor, and the other hybrids' were larger still. In GaN about 0.07 eV of that comes from how the measured ones are defined. Changes within a host were good to 28%, and those over 0.1 eV had the right sign in 96% of pairs. Ten phonon energies were 37% too low, largely as they leave out the ions beyond the cell.", "light": "Missed. All 16 energies were too low, by 0.45 eV on average (17%; DD-r²SCAN's missed by 12% and HISS's by 11%) and by up to 1.3 in ZnO, though changes over 0.2 eV within a host all had the right sign. Ten widths in GaN were within 11% on average, but their order was unreliable.", "cross_sections": "Missed badly. 30 of 44 got a value. The 16 that release under three times their relaxation energy were off by a median factor of 10, and by up to 10⁵. The other 14 were off by a median factor of about 6,000, and by up to 10¹⁰ or more, nearly all too low, as were all 7 at attractive centres.", "barriers": "Missed. The cross-sections' own had a value for only 11, which missed by 0.02 eV on average, or as much as their size. Of the 16 classical barriers on the curves, 8 were under 0.1 eV, and the rest were 0.12 to 2.3 eV. So a high barrier or a small cross-section here doesn't show that the real capture is slow."}, "known_error": "A random sample, of 69 levels of 25 defects, was repeated in HSE06 in a cell about twice as large, at one k-point. In gaps over 2 eV the levels moved by 0.3% of the gap on average, the relaxation energies by 1.5% of their mean and the barriers by 5% of theirs. In narrower gaps those were 1.3%, 7% and 27%, the last mostly in a few cases. Cross-sections typically moved under twofold, but at worst by over 10⁵ (in Ge). By the later, fuller set of those repeats, about one in nine distances between the minima, and one in seven Huang–Rhys factors, moved by 10% or more. Searching 26 crossings in all coordinates changed their barriers by about 20% of their mean, and lowered 5 by over 0.1 eV. In a small cell, VASP's HSE06 repeated 172 sums of the two relaxation energies to 0.3% of their mean in the wider gaps, and to 0.5% in the narrower. In one more it ended in another electronic state, and was 55% higher. A barrier that rests on an extended curve is rough. Searching 61 defects again, with three times the random moves, found a lower state at 7 of their 183 stable charges (4%).", "definitions": "Q is the mass-weighted distance along the straight line from the higher charge's minimum (x = 0) to the lower's (x = 1). A charge's relaxation energy is its energy at the other's structure above its own minimum. Its phonon energy is from the cell's curvature along Q about that minimum, and its Huang–Rhys factor counts the phonons in its relaxation. A barrier on the curves is the least classical energy at which the two states meet, with the carrier at its band's edge. Tunnelling or a crossing off the line can make a real activation energy far lower, and a repulsive centre's field adds to it. Marcus's is (released − λ)²/4λ, for the mean relaxation energy λ, where the two are within twofold. A capture is inverted if it releases more than the final charge's relaxation energy. Light's energies are vertical ones, between the level and that band's edge. They're given where they lie in the gap and both charges keep the carrier on the defect, and don't show that it glows. A width is at half height, for a Gaussian. It takes one vibration along the line for all those in the cell, and so is narrower than they would give wherever soft and stiff ones both take part. A cross-section is for direct capture by many phonons alone, into one final structure, and is the coefficient over √(3kT/m), with the density-of-states mass. It leaves out capture through excited or hydrogen-like states, other vibrations, Auger capture and light, so a real one can be far larger. The carrier is taken to be in its band, though many oxides trap holes by themselves. A host's atom between the sites, with an empty site beside it, has sometimes just swung aside by about 1 Å, with its bonds whole. A small v is a vacancy.", "notes_with_values_in_HSE06_unless_they_name_another_method": ["Some of these results are doubtful; see the notes after them."], "band_gap_eV": {"HSE06": 5.3, "DD-r²SCAN": 5.59, "HISS": 6.02, "r²SCAN": 4.36}, "level_above_valence_band_eV": {"HSE06": 2.08, "DD-r²SCAN": 2.07, "HISS": 2.37, "r²SCAN": 1.49}, "distance_between_the_minima_u½Å": {"HSE06": 1.57, "DD-r²SCAN": 1.58, "HISS": 1.64, "r²SCAN": 1.51}, "longest_move_of_an_atom_Å": {"HSE06": 0.29, "DD-r²SCAN": 0.29, "HISS": 0.3, "r²SCAN": 0.27}, "states": [{"charge": 1, "net_spin_μB": 1, "structure_in_HSE06": "One O lies on a 4-fold site of C, with 3 C at 1.53 Å.", "relaxation_energy_eV": {"HISS": 1.01}, "phonon_energy_meV": {"HSE06": 81, "DD-r²SCAN": 80, "HISS": 86, "r²SCAN": 73}, "Huang_Rhys_factor": {"HSE06": 9.2, "DD-r²SCAN": 9.8, "HISS": 12.0, "r²SCAN": 7.4}}, {"charge": 0, "net_spin_μB": 0, "structure_in_HSE06": "One O lies 0.34 Å from a 4-fold site of C, with 2 C at 1.41 Å.", "relaxation_energy_eV": {"HSE06": 0.91, "DD-r²SCAN": 1.17, "HISS": 1.26, "r²SCAN": 0.87}, "phonon_energy_meV": {"HSE06": 78, "DD-r²SCAN": 80, "HISS": 81, "r²SCAN": 78}, "Huang_Rhys_factor": {"HSE06": 12.0, "DD-r²SCAN": 15.0, "HISS": 16.0, "r²SCAN": 11.0}}], "electron_capture": {"reaction": "O_C(+1) + e⁻ → O_C(0)", "centre": "attractive", "energy_released_eV": {"HSE06": 3.22, "DD-r²SCAN": 3.52, "HISS": 3.65, "r²SCAN": 2.87}, "barrier_rests_on_an_extended_curve_in": "HSE06, DD-r²SCAN and HISS", "barrier_on_the_curves_eV": {"HSE06": "2.0 to over 2.5, by where the extension begins", "DD-r²SCAN": "over 2.5", "r²SCAN": "not found, as the level stops moving"}, "emitted_light_eV": {"HSE06": 2.3, "DD-r²SCAN": 2.35, "HISS": 2.38, "r²SCAN": 2.0}, "absorbed_light_that_frees_the_carrier_eV": {"HSE06": 3.96, "DD-r²SCAN": 4.3, "HISS": 4.66, "r²SCAN": 3.41}, "no_cross_section": "No usable electron–phonon coupling was obtained."}, "hole_capture": {"reaction": "O_C(0) + h⁺ → O_C(+1)", "centre": "neutral", "energy_released_eV": {"HSE06": 2.08, "DD-r²SCAN": 2.07, "HISS": 2.37, "r²SCAN": 1.49}, "barrier_on_the_curves_eV": {"HSE06": "not found, as the level stops moving", "DD-r²SCAN": "not found, as the level stops moving", "HISS": "not found, as the level stops moving", "r²SCAN": "not found, as the level stops moving"}, "emitted_light_eV": {"HSE06": 1.34, "DD-r²SCAN": 1.29, "HISS": 1.36, "r²SCAN": 0.95}, "its_width_at_0_K_eV": {"HSE06": 0.18, "DD-r²SCAN": 0.18, "HISS": 0.35, "r²SCAN": 0.18}, "absorbed_light_that_frees_the_carrier_eV": {"HSE06": 3.0, "DD-r²SCAN": 3.23, "HISS": 3.64, "r²SCAN": 2.35}, "no_cross_section": "The curves give none."}, "agreement_between_methods": {"the_level_lies": {"in the gap's lower half": "HSE06, DD-r²SCAN, HISS and r²SCAN"}, "the_electron's_capture_is": {"inverted": "HSE06, DD-r²SCAN, HISS and r²SCAN"}, "the_hole's_capture_is": {"inverted": "HSE06, DD-r²SCAN, HISS and r²SCAN"}, "range_of_λ_among_the_hybrids_as_percent_of_its_mean": 31}, "atoms_in_HSE06": {"orbital_that_takes_the_carrier": "By Löwdin's projections at x = 0.5 and one k-point, which can make like atoms differ, it has 51% on C3 (mostly p) and 16% on O1 (mostly s), and 3% on the half of the atoms that is furthest from the defect.", "bonds_and_near_distances_that_change_most_Å_from_+1_to_0": ["C3–O1 1.530 → 2.038", "C1–O1 1.530 → 1.412", "C2–O1 1.530 → 1.412", "C7–C3 1.537 → 1.474", "C6–C3 1.537 → 1.474", "C5–C2 1.537 → 1.572"], "columns": "atom | place at x = 0, in Å from the defect's middle | move to x = 1, in Å | moments at x = 0 and 1, in μB", "nearest_atoms": ["O1 | 0.00 0.00 0.00 | -0.15 -0.18 -0.15 | 0.09 0.00", "C1 | 0.79 -0.79 -1.04 | -0.07 -0.05 0.00 | 0.01 0.00", "C2 | -1.04 -0.79 0.79 | 0.00 -0.05 -0.07 | 0.01 0.00", "C3 | 0.79 1.04 0.79 | 0.10 0.18 0.10 | 0.01 -0.51", "C4 | -1.22 1.22 -1.22 | 0.01 0.00 0.01 | 0.53 0.51", "C5 | -1.92 0.16 1.61 | 0.02 -0.01 -0.03 | 0.00 0.00", "C6 | -0.16 1.92 1.61 | 0.03 0.04 0.02 | 0.00 -0.03", "C7 | 1.61 1.92 -0.16 | 0.02 0.04 0.03 | 0.00 -0.03"]}, "curves_in_HSE06": {"columns": "x | Q in u½Å | the cell's energy in eV above its own minimum, of O_C(+1) | of O_C(0). Brackets mark a point that the curve leaves out, as one charge's electrons are changing their state there or before it, and a dash one that wasn't obtained.", "points": ["-0.76 | -1.19 | 2.681 | (3.363)", "-0.62 | -0.97 | 1.464 | (2.231)", "-0.45 | -0.71 | 0.634 | (1.469)", "-0.33 | -0.52 | 0.301 | (1.170)", "0.00 | 0.00 | 0.000 | (0.914)", "0.25 | 0.39 | 0.090 | (0.839)", "0.50 | 0.79 | 0.287 | 0.451", "0.75 | 1.18 | 0.526 | 0.116", "1.00 | 1.57 | 0.746 | 0.000", "1.27 | 2.01 | 0.979 | 0.133", "1.92 | 3.03 | 2.349 | 1.383", "2.29 | 3.61 | 3.643 | 2.583"]}, "host_crystal": {"primitive_cell_Å": ["0.0000 1.7799 -1.7799", "-1.7799 -1.7799 0.0000", "0.0000 1.7799 1.7799"], "supercell_matrix": [[-3, 0, 3], [-3, 0, -3], [-3, -6, -3]], "nearest_image_Å": 10.7, "means_over_directions_in_r²SCAN": {"optical_permittivity": 5.78, "static_permittivity": 5.78}, "masses_of_one_band_and_valley_in_HSE06": {"electron": {"density_of_states": 0.48, "harmonic_mean": 0.37}, "hole": {"density_of_states": 0.61, "harmonic_mean": 0.33}}}, "notes_on_the_results": {"notes_with_values_in_HSE06_unless_they_name_another_method": ["In the search for starts O_C(0) had another spin within 0.1 eV, so its spin is undecided.", "In r²SCAN the search's lowest O_C(0) had a net spin of 2 μB, but that method's values here are at HSE06's spin.", "O_C(0) has opposed moments, and may be a broken-symmetry stand-in for its true spin state.", "In HSE06, DD-r²SCAN, HISS and r²SCAN the level stops moving along the line before it reaches the valence band. An excited state, which an extended curve may follow, or other motions could still take it there, so this doesn't show that holes are captured slowly.", "In HSE06 the range of the electron's barrier includes an extension from a point at which two orbitals seem to mix, which tends to be too high.", "In HSE06, DD-r²SCAN and HISS the carrier changes its orbital on the defect between the minima. The curves keep to one orbital, so barriers beyond that change are less sure.", "In r²SCAN the level stops moving along the line before it reaches the conduction band. An excited state, which an extended curve may follow, or other motions could still take it there, so this doesn't show that electrons are captured slowly.", "In r²SCAN the carrier moves to other atoms on the way to the conduction band, and the curves follow it. Its first orbital might still reach the band."]}, "run_times": ["HSE06 relaxation and search for lower electronic states in our DFT code, 3 runs (216 atoms): 29 to 37 s each on one H100.", "HSE06 in our DFT code: both charges' relaxations, the points of both curves, and the searches for lower electronic states (216 atoms): 337 s on one H100.", "HSE06 relaxation of the perfect supercell, and band edges in the primitive cell, in our DFT code (216 atoms): 13 s on one H100.", "HSE06 electron–phonon couplings with the band edges in our DFT code (216 atoms): 206 s on one H100.", "DD-r²SCAN in our DFT code: both charges' relaxations, the points of both curves, and the searches for lower electronic states (216 atoms): 384 s on one H100.", "DD-r²SCAN relaxation of the perfect supercell, and band edges in the primitive cell, in our DFT code (216 atoms): 15 s on one H100.", "HISS in our DFT code: both charges' relaxations, the points of both curves, and the searches for lower electronic states (216 atoms): 369 s on one H100.", "HISS relaxation of the perfect supercell, and band edges in the primitive cell, in our DFT code (216 atoms): 24 s on one H100.", "r²SCAN in our DFT code: both charges' relaxations, the points of both curves, and the searches for lower electronic states (216 atoms): 1,867 s on 32 vCPUs (AMD EPYC 9755).", "r²SCAN relaxation of the perfect supercell, and band edges in the primitive cell, in our DFT code (216 atoms): 38 s on 32 vCPUs (Intel Xeon)."]}